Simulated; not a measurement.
{"formula": "Fe4Ni7Rh", "space_group": "P-1", "property": "magnetic ground state among collinear orders", "method": {"name": "r²SCAN", "program": "dft", "known_error": "On metals of V to Ni other than oxides and halides in our tests, it told rightly whether a magnet has a net moment or is an antiferromagnet in 82 of 96, made strong magnets' net moments 14% too large on average, and gave moments to 13 of 22 that have no magnetic order. Its competing phases and elements may have used any of our builds. Put on one zero, their energies agreed within 0.13 meV per atom in nine of ten, but about one magnetic run in fifty ended in another state."}, "notes": ["The moments are spins alone, and a site's is that within a sphere whose radius is about 0.4 of its atom's shortest bond.", "A label such as Fe1 counts that element's sites, in the structure's order.", "Moments that are too large can reverse the polarisation's sign, as they do in iron.", "r²SCAN puts the magnetic metals Cr, Fe and Co too low in energy beside many of their compounds, so one that has been made can seem unstable, most of all where that element is among its competing phases.", "In our tests r²SCAN made most magnetic metals' net moments too large, a few by over half. A weak moment can be several times too large, and even a large one may not be real."], "caution": "Some of these results are doubtful; see the notes after them.", "values": {"magnetic_order": "ferromagnetic", "kind_of_order_is_decided_in_this_method": true, "net_moment_μB_per_formula_unit": 17.66, "magnetisation_T": 1.51, "site_moments_μB": {"Fe1": 3.07, "Fe2": 3.11, "Ni1": 0.81, "Ni2": 0.81, "Ni3": 0.76, "Ni4": 0.8, "Rh": 0.69}, "spin_polarisation_at_fermi_level_percent": -58, "list_of_orders": [{"order": "parallel spins", "energy_meV_per_magnetic_atom": 0}, {"order": "spins opposed in none of the Fe1–Fe1 pairs at 2.55 Å, none of the Fe2–Fe2 pairs at 2.64 Å, none of the Fe1–Fe2 pairs at 3.41 Å and all of the Fe1–Fe1 pairs at 4.16 Å", "energy_meV_per_magnetic_atom": 58}, {"order": "spins opposed in none of the Fe1–Fe1 pairs at 2.55 Å, all of the Fe2–Fe2 pairs at 2.64 Å, none of the Fe1–Fe2 pairs at 3.41 Å and none of the Fe1–Fe1 pairs at 4.16 Å", "energy_meV_per_magnetic_atom": 72}, {"order": "spins opposed in all of the Fe1–Fe1 pairs at 2.55 Å, none of the Fe2–Fe2 pairs at 2.64 Å, none of the Fe1–Fe2 pairs at 3.41 Å and all of the Fe1–Fe1 pairs at 4.16 Å", "energy_meV_per_magnetic_atom": 85}]}, "structure": {"cell": {"a": 5.042, "b": 5.62, "c": 5.676, "alpha": 95.87, "beta": 116.74, "gamma": 102.89}, "sites": [["Fe", "2i", 0.0122, 0.3224, 0.3493], ["Fe", "2i", 0.2632, 0.6695, 0.1819], ["Ni", "1a", 0, 0, 0], ["Ni", "2i", 0.2443, 0.3409, 0.8378], ["Ni", "2i", 0.2464, 0.998, 0.4919], ["Ni", "2i", 0.4974, 0.6639, 0.6669], ["Rh", "1d", 0.5, 0, 0]], "relaxed_in": "r²SCAN", "starting_structure": "a calculated one from the Alexandria database"}, "ground_state": {"method": "r²SCAN", "program": "dft", "energy_above_hull_meV_per_atom": 65}, "notes_on_the_results": {"notes": ["By their coarse meshes of k-points, the list's energies can be several meV off.", "The polarisation is averaged over about 0.1 eV, and is negative since it favours the minority spin.", "This is the lowest state found from 35 collinear starts. The list's distances and energies, per Fe or Ni atom, are from rougher runs with fewer k-points, on the structure relaxed from parallel spins. With the two compared states relaxed and with the full k-points, the best other state lies 57 meV per Fe or Ni atom higher. The list leaves out further states, from +87 up."]}}